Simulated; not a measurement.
{"formula": "Lu3U2O10", "space_group": "C2/m", "property": "relaxed structure and formation energy", "method": {"name": "r²SCAN+U (U = 1 eV on uranium)", "program": "dft", "known_error": "On oxides and halides of Ce and uranium in our tests, it missed measured formation enthalpies by 0.04 eV per atom on average."}, "notes": ["A learned potential took the relaxation's first steps, and DFT finished it. No distortion of lower symmetry was looked for, except any that an order of spins or orbitals brings, so the crystal may be unstable against one.", "The values with spin–orbit coupling rest on a further run, with no atom moved and the spins started along c. All the others leave it out.", "The hull is built from a list of measured and predicted phases of these elements, in the same method. Most of those were relaxed by a learned potential and then loosely by DFT, which in a few left the potential's cell as it was.", "The energies of the metals with a U, and of O₂, F₂ and Cl₂, each have a shift that is fitted to measured formation enthalpies.", "A label such as Lu1 counts that element's sites, in the structure's order.", "The moments on uranium are the spins alone, without the orbital moment, which opposes the spin and is usually as large or larger. The real moments on uranium, and their order, may be quite different, or they may vanish.", "Uranium has no stable isotope, so this crystal is radioactive.", "The formation energy isn't corrected for spin–orbit coupling.", "In our tests on UO₂, CeO₂ and CeF₃, the gap in r²SCAN+U was about 1 to 3 eV too narrow (against the measured gaps in Chen and Kaltsoyannis, J. Phys. Chem. C 126, 11426, 2022; Lukens et al., Chemical Science, 2023; and Itoh et al., Journal of Luminescence, 2009).", "r²SCAN+U can choose the wrong magnetic order, or give one to a crystal that really has none."], "caution": "Some of these results are doubtful; see the notes after them.", "values": {"formation_energy_eV_per_atom": -3.71, "energy_above_hull_meV_per_atom": 18, "band_gap_eV": 0.37, "gap_is_direct": false, "least_direct_gap_eV": 0.4, "density_g_per_cm3": 10.55, "volume_Å3_per_atom": 12.18, "magnetic_order": "ferromagnetic", "kind_of_order_is_decided_in_this_method": false, "net_moment_μB_per_formula_unit": 1.0, "band_gap_with_spin_orbit_eV": 0.3, "dimensions_of_bonding": 3, "is_polar": false, "nearest_neighbours_Å": {"U–O": 2.16, "Lu–O": 2.29}, "neighbours": {"Lu1": "8 O at 2.31 Å [LuO₈ cube]", "Lu2": "8 O (4 at 2.29, 2 at 2.32 and 2 at 2.33 Å) [LuO₈ cube]", "U": "8 O at 2.16 to 2.34 Å [UO₈ cube]", "O1": "2 U at 2.26 Å and 2 Lu at 2.29 Å", "O2": "2 U at 2.21 and 2.34 Å and 2 Lu at 2.31 and 2.33 Å", "O3": "1 U at 2.16 Å and 3 Lu (1 at 2.29, 1 at 2.31 and 1 at 2.32 Å)"}, "shortest_distances_of_other_pairs_Å": {"Lu–U": 3.62, "Lu–Lu": 3.67, "U–U": 3.75}, "lowest_mixture_of_other_formulas": [{"formula": "Lu2UO6", "space_group": "Immm", "share_of_atoms": 0.6, "formation_energy_eV_per_atom": -3.697, "structure_is_by_analogy": true}, {"formula": "LuUO4", "space_group": "I4/mcm", "share_of_atoms": 0.4, "formation_energy_eV_per_atom": -3.775, "structure_is_from": "our own calculations"}], "energy_above_that_mixture_meV_per_atom": 18}, "structure": {"cell": {"a": 11.578, "b": 5.27, "c": 8.234, "beta": 133.35}, "sites": [["Lu", "2a", 0, 0, 0], ["Lu", "4i", 0.3964, 0, 0.596], ["U", "4i", 0.1987, 0, 0.795], ["O", "4h", 0, 0.2386, 0.5], ["O", "8j", 0.1031, 0.2499, 0.8942], ["O", "8j", 0.2026, 0.2547, 0.2933]], "relaxed_in": "r²SCAN+U (U = 1 eV on uranium)", "before_relaxation": {"source": "a guess, made by putting other elements into another crystal's structure, and relaxing or resizing it with learned potentials", "space_group": "C2/m", "cell": {"a": 11.522, "b": 5.23, "c": 8.183, "beta": 133.5}, "sites": [["Lu", "2a", 0, 0, 0], ["Lu", "4i", 0.3963, 0, 0.5954], ["U", "4i", 0.2012, 0, 0.7971], ["O", "4h", 0, 0.2398, 0.5], ["O", "8j", 0.1037, 0.2504, 0.897], ["O", "8j", 0.2016, 0.254, 0.2943]]}}, "notes_on_the_results": {"notes": ["Through its 8 O, each Lu shares edges with 6 Lu and 6 U. Through its 8 O, U shares edges with 9 Lu and 3 U.", "The formation energy is relative to hcp Lu (ferromagnetic in r²SCAN, unlike the real metal; the moments lower that metal by about 25 meV per Lu atom), uranium's fitted energy and O₂'s fitted energy.", "Another structure of this formula, one built by analogy with a form of La₃U₂O₁₀, in space group P-1, lies 1 meV per atom below the crystal, which counts as a tie, and has nearly the same volume.", "The relaxed crystal is itself among the listed phases, one built by analogy with a form of Y₃U₂O₁₀.", "The magnetic order is undecided, since the lowest states are too close to rank with confidence.", "Occupations of the f shells' natural orbitals, out of 1 for each spin, with U = 1 eV on uranium: U, majority 0.63, 0.29, 0.23, 0.14, 0.11, 0.09 × 2 and minority 0.25, 0.18, 0.14, 0.12, 0.09 × 2, 0.07. These 5f orbitals are found without spin–orbit coupling, which would mix them, so the real states are combinations of them.", "The electrons with a U may settle in several states, and this is the lowest that a search found in this cell.", "The band gap is indirect, from the zone-boundary point k = (0.5, 0.5, 0) to the zone-boundary point k = (1, 0, 0). Both edges of the gap belong to the majority spin. The least direct gap within one spin lies at the zone-boundary point k = (0, 0, 0.5). Here k is in the reciprocal axes of the conventional cell.", "Spin–orbit coupling changes the gap by at most a third, and on average narrows the direct gaps by under a third of the least one, so the bands are taken not to be inverted by it."]}, "run_times": {"relaxation_and_ground_state": ["The learned potential PET-OMat, first guess at the structure, which DFT may not use (15 atoms): 10 s on 4 vCPUs (Intel Xeon).", "r²SCAN+U single point, 7 runs (15 atoms): from 23 s (96 k-points, light settings) to 2.1 min (96 k-points, spin-polarised, light settings) on 4 vCPUs, summing to 6.8 min.", "r²SCAN+U single point, 21 runs (spin-polarised): from 30 s (30 atoms, 48 k-points, light settings) to 10 min (60 atoms, 36 k-points, light settings) on 16 vCPUs, summing to 42 min.", "r²SCAN+U search for the lowest filling of the orbitals, 2 runs (15 atoms, 18 k-points, spin-polarised, light settings): 27 to 85 s each on 4 vCPUs.", "r²SCAN+U relaxation (15 atoms, 108 k-points, spin-polarised, 8 steps): 99 s on 16 vCPUs (AMD EPYC).", "r²SCAN+U single point with band energies, 4 runs (15 atoms, spin-polarised): from 23 s (72 k-points, bands at 15 k-points) to 78 s (256 k-points, bands at 198 k-points) on 16 vCPUs (AMD EPYC), summing to 3.3 min.", "r²SCAN+U+SOC single point with band energies, 2 runs (15 atoms, 72 k-points): 1.8 min (bands at 15 k-points) and 6.5 min (with a search for the band edges over many further k-points) on 16 vCPUs (AMD EPYC).", "Together these used 15 vCPU-hours."]}}